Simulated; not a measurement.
{"formula": "Rb3TiBr6", "space_group": "P2_1/c", "property": "magnetic ground state among collinear orders", "method": {"name": "r²SCAN+U+rVV10 (U = 1.4 eV on Ti)", "program": "dft", "known_error": "On oxides and halides with a U in our tests, it told rightly whether a magnet has a net moment or is an antiferromagnet in 158 of 184, missed measured ordered moments by 0.3 μB on average, and gave an order to 10 of 11 that really have none. Its competing phases and elements may have used any of our builds. Put on one zero, their energies agreed within 0.13 meV per atom in nine of ten, but about one magnetic run in fifty ended in another state."}, "notes": ["The moments are spins alone, and a site's is that within a sphere whose radius is about 0.4 of its atom's shortest bond.", "In our tests on five chlorides and bromides, the gap in r²SCAN with a U was up to 1.5 eV too narrow.", "A U can give moments to a compound with one d electron that really has none, as it does the metal SrVO₃, and VO₂, whose ions really pair."], "caution": "Some of these results are doubtful; see the notes after them.", "structure": {"cell": {"a": 7.567, "b": 8.364, "c": 13.5, "beta": 123.89}, "sites": [["Rb", "2a", 0, 0, 0], ["Rb", "4e", 0.2937, 0.0875, 0.7573], ["Ti", "2d", 0.5, 0, 0.5], ["Br", "4e", 0.175, 0.0297, 0.2821], ["Br", "4e", 0.2593, 0.6575, 0.0476], ["Br", "4e", 0.4037, 0.227, 0.0564]], "relaxed_in": "r²SCAN+U+rVV10 (U = 1.4 eV on Ti)", "starting_structure": "a calculated one from the Alexandria database"}, "values": {"magnetic_order": "ferromagnetic", "kind_of_order_is_decided_in_this_method": false, "net_moment_μB_per_formula_unit": 1.0, "magnetisation_T": 0.033, "site_moments_μB": {"Ti": 0.89}, "list_of_orders": [{"order": "parallel spins", "energy_meV_per_magnetic_atom": 0}, {"order": "spins opposed in all of the Ti–Ti pairs at 7.57 Å and none at 7.94 Å", "energy_meV_per_magnetic_atom": 0.1}, {"order": "spins opposed in none of the Ti–Ti pairs at 7.57 Å and half at 7.94 Å", "energy_meV_per_magnetic_atom": 0.1}, {"order": "spins opposed in all of the Ti–Ti pairs at 7.57 Å and half at 7.94 Å", "energy_meV_per_magnetic_atom": 0.1}]}, "ground_state": {"method": "r²SCAN+U+rVV10", "program": "dft", "energy_above_hull_meV_per_atom": 18}, "notes_on_the_results": {"notes": ["By their coarse meshes of k-points, the list's energies can be several meV off.", "The magnetic order is undecided, since the lowest states are too close to rank with confidence. One of them has opposed spins and no net moment, and the values are for another. The spins lie 7.6 Å or more apart and hardly couple, so they would be paramagnetic at all but the lowest temperatures.", "This is the lowest state found from seven collinear starts. The list's distances and energies, per Ti, are from rougher runs with fewer k-points, on the structure relaxed from parallel spins. The list leaves out further states, from +0.2 up.", "The electrons with a U may settle in several states, and this is the lowest that a search found in this cell."]}}